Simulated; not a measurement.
{"material": "amorphous Ge₃₁Si₂₂Te₃₀Se₁₇", "family": "selector and phase-change alloys", "design": {"base": "Te", "second": "Ge", "second_percent": 31, "third": "Se", "third_percent": 17, "fourth": "Si", "fourth_percent": 22}, "nominal_atomic_percent": {"Ge": 31.0, "Se": 17.0, "Si": 22.0, "Te": 30.0}, "method": "A learned potential (a NEP) cooled 6 melts of about 100 atoms (starting temperature 1200 K) at 0.7 K/ps, under 0.3 GPa, and another, PET-MAD, annealed them. r²SCAN+rVV10 then relaxed each glass's atoms and volume at 0 K. The melts were cooled under a load, which was chosen to bring six trial glasses near their measured densities. So fast a quench leaves more disorder than a real glass has, and the composition may really crystallise or unmix. VASP then calculated the cells in r²SCAN+rVV10 at one k-point, without spin. A cell counts as relaxed if no force is over 0.15 eV/Å. A learned potential proposes how the ions follow a strain or a field, and directions in which it slides are pinned. That can leave one cell's modulus a fifth too high. The moduli are Voigt's averages, an upper bound. Neighbours are counted within 0.4 Å of the sum of their covalent radii but not across four-membered rings, and their means are over the atoms. The mean bond length averages each kind of bond's median. The formation energy is from the elements' crystals and molecules, whose runs had their own cutoff and k-meshes, with no correction. The electrons' responses are plain r²SCAN's. The spectrum is of independent electrons on a finer mesh, with the empty bands raised by HSE06's shift. Tauc's line is fitted where α is 100,000 to 400,000 per cm. The index is at 1550 nm, from that spectrum alone. The index leaves out the defects' absorption, below the Tauc gap or under 0.25 eV in r²SCAN. A nearly gapless cell's index can be a fifth from the others'.", "check_against_measurements": {"summary": "Against measurements on chalcogenide films and glasses, this method's mean error, and its root-mean-square error in a change, were: density 3% low and 4% (32 cases, and 1 with no value); Young's modulus 14% low and 20% (32 cases); index 7% high and 11% (18 cases); dielectric constant κ 4% high and 24% (8 cases, and 2 with no value); Tauc gap 22% low and 29% (27 cases). Over amorphous materials of all sorts, they were 1% high and 2% for 50 bond lengths, and 1% high and 13% for 53 coordination numbers. Between like materials the Tauc gap did no better than predicting no change. There were too few cases to judge dielectric constant κ. No formation energy or thermal conductivity was compared.", "properties": {"density": {"bar": "met", "least_change_taken_as_resolved": "10%"}, "Young's modulus": {"bar": "missed, with an error in a change of 20%, against a bar of 13% and 44% for predicting no change", "least_change_taken_as_resolved": "22%"}, "refractive index": {"bar": "missed, with an error in a change of 11%, against a bar of 3.5% and 22% for predicting no change", "least_change_taken_as_resolved": "13%"}, "mean bond length": {"bar": "missed, with an error in a change of 2.7% among films, against a bar of 2% and 22% for predicting no change", "least_change_taken_as_resolved": "4%"}, "mean coordination number": {"bar": "missed, with an error in a change of 13% (15% among films), against a bar of 10% and 69% for predicting no change", "least_change_taken_as_resolved": "17%"}}, "failed": {"Tauc gap, between like materials": "an error in a change of 29%, against a bar of 9% and 24% for predicting no change"}}, "remarks": ["Tauc's line is fitted to the cells' mean r²SCAN spectrum of independent electrons, raised by that much, where α is 100,000 to 400,000 cm⁻¹."], "density_g_per_cm3": {"mean": 4.492, "standard_error": 0.025, "cells": 6}, "youngs_modulus_gpa": {"mean": 29.566, "standard_error": 1.018, "cells": 6}, "refractive_index": {"mean": 3.428, "standard_error": 0.004, "cells": 4}, "static_dielectric_constant": {"mean": 14.031, "standard_error": 0.371, "cells": 4}, "tauc_gap_ev": {"mean": 0.965, "standard_error": 0.018, "cells": 4}, "mean_coordination": {"mean": 3.07, "standard_error": 0.007, "cells": 6}, "mean_bond_length_angstrom": {"mean": 2.499, "standard_error": 0.008, "cells": 6}, "formation_energy_ev_per_atom": {"mean": -0.023, "standard_error": 0.003, "cells": 6}, "reuss_lower_bound_on_youngs_modulus_gpa": 27.86, "neighbours": {"Ge": {"Ge": {"number": 1.323, "median_distance_angstrom": 2.494}, "Se": {"number": 0.5, "median_distance_angstrom": 2.438}, "Si": {"number": 0.618, "median_distance_angstrom": 2.418}, "Te": {"number": 1.29, "median_distance_angstrom": 2.684}}, "Se": {"Ge": {"number": 0.912, "median_distance_angstrom": 2.438}, "Si": {"number": 1.206, "median_distance_angstrom": 2.297}}, "Si": {"Ge": {"number": 0.871, "median_distance_angstrom": 2.418}, "Se": {"number": 0.932, "median_distance_angstrom": 2.297}, "Si": {"number": 0.955, "median_distance_angstrom": 2.354}, "Te": {"number": 1.242, "median_distance_angstrom": 2.531}}, "Te": {"Ge": {"number": 1.333, "median_distance_angstrom": 2.684}, "Si": {"number": 0.911, "median_distance_angstrom": 2.531}}}, "spectrum": {"note": "Near and below the gap it includes the defect states that so fast a quench leaves.", "photon_energy_ev": [0.5, 1.0, 1.5, 2.0, 2.5, 3.0, 3.5, 4.0], "epsilon_2": [0.049, 0.906, 3.391, 5.754, 8.051, 9.941, 11.547, 12.713]}, "notes_on_the_results": {"remarks": ["HSE06's highest filled and lowest empty levels at Γ, which may be a defect's, lie 0.75, 1.03, 1.08, 1.08 eV apart in the cells. It puts the six levels on each side of the gap 0.35 eV further apart, on average, than r²SCAN does.", "The cells' own indices are 3.424, 3.420, 3.440, 3.426, and those cells' mean density is 4.515 g/cm³."]}, "run_times": ["melt and quench on a learned NEP in LAMMPS, and an anneal on PET-MAD-S 1.6, 6 runs (100 atoms): 774 to 1,319 s each on 4 vCPUs (AMD EPYC, Intel Xeon).", "r²SCAN+rVV10 relaxation in VASP, 6 runs (100 atoms): 383 to 1,092 s each on 16 vCPUs (AMD EPYC, Intel Xeon).", "r²SCAN response to a field in VASP, 4 runs (100 atoms): 1,848 to 2,150 s each on 16 vCPUs (AMD EPYC).", "r²SCAN+rVV10 force constants in VASP, 4 runs (100 atoms): 426 to 737 s each on 16 vCPUs (AMD EPYC, Intel Xeon).", "r²SCAN+rVV10 elastic constants in VASP, 6 runs (100 atoms): 561 to 912 s each on 16 vCPUs (AMD EPYC, Intel Xeon).", "HSE06 levels in VASP, 4 runs (100 atoms): 128 to 230 s each on 16 vCPUs (AMD EPYC, Intel Xeon).", "r²SCAN optical spectrum in VASP, 4 runs (100 atoms): 400 to 689 s each on 16 vCPUs (AMD EPYC, Intel Xeon)."]}